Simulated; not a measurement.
{"formula": "Li4TaO5", "space_group": "I4/m", "property": "magnetocrystalline anisotropy and orbital moments", "method": {"name": "r²SCAN with spin–orbit coupling, by second variation with a local stand-in for r²SCAN's exchange–correlation kernel in the spins' response", "program": "dft", "known_error": "On 20 ferromagnetic metals in our tests, given their measured structures and orders, it had the measured easy direction for 15 and the anisotropy constant within a factor of two for 10, but another order can reverse its sign."}, "notes": ["These values belong to the calculated collinear order, which may well not be the real one, and another order would have others.", "The finest k-mesh has 5,184 points, with 61 empty bands and a smearing of 0.1 eV.", "An element's sites are numbered as they come in the structure.", "The remaining notes are on the crystal's structure and ground state.", "Without a U, r²SCAN can turn an insulating oxide or halide with moments into a metal.", "r²SCAN can give a metal moments that are too large, or that the real one lacks, and can choose the wrong order."], "values": {"anisotropy_constant_MJ_per_m3": null}, "structure": {"cell": {"a": 6.656, "c": 4.074}, "sites": [["Li", "8h", 0.1875, 0.4229, 0], ["Ta", "2a", 0, 0, 0], ["O", "2b", 0, 0, 0.5], ["O", "8h", 0.0838, 0.7176, 0]], "relaxed_in": "r²SCAN", "starting_structure": "a calculated one from the Alexandria database"}, "ground_state": {"method": "r²SCAN", "program": "dft", "energy_above_hull_meV_per_atom": 110, "magnetic_order": "ferromagnetic"}, "notes_on_the_results": {"notes": ["None of the figures below is given as a value, since it is an oxide or a halide that comes out as a metal, which is often false and then spoils the anisotropy.", "Spin–orbit coupling is added to the collinear state by second variation. In r²SCAN the spin moments within atomic spheres are O2 0.24 μB. The net spin moment gives μ₀M = 0.13 T.", "The easy axis comes out as c. Spins at right angles to it, along a, cost 0.068 meV per magnetic atom more, so K = 0.48 MJ/m³, to within about 0.02 from the k-points and their smearing.", "Orbital moments within atomic spheres, in second variation, with the spins along c and then along a, and positive where parallel to the atom's spin: Ta −0.003 and −0.003; O2 0.006 and 0.001 μB."]}, "run_times": {"this_property": ["r²SCAN single point with force-theorem magnetic anisotropy, 2 runs (10 atoms, 648 k-points, spin-polarised): 21 s and 50 s (5,184-point k-mesh for the non-self-consistent bands) on 16 vCPUs (AMD EPYC).", "pymatgen, Ewald sums of magnetic dipoles: 1 s on 4 vCPUs (Intel Xeon).", "Together these used 19 vCPU-minutes."]}}